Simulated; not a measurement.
{"formula": "Cs9GaO4", "space_group": "I4/mcm", "property": "band gap", "method": {"name": "HSE06, without phonons or spin–orbit coupling", "program": "dft", "known_error": "We have no test on such magnets, and in our tests on 44 magnetic insulators of 3d metals HSE06 missed the measured gap by 0.7 eV on average."}, "notes": ["Coordinates of k are in the reciprocal axes of the conventional cell.", "The remaining notes are on the crystal's structure and ground state.", "r²SCAN+rVV10 can choose the wrong magnetic order, or give one to a crystal that really has none."], "values": {"band_gap_eV": 0.06, "gap_type": "indirect", "valence_top_at": "Γ", "conduction_bottom_at": "zone-boundary point k = (1, 0, 0)", "least_direct_gap_eV": 0.23, "least_direct_gap_at": "zone-boundary point k = (0.5, 0.5, 0)"}, "structure": {"cell": {"a": 15.518, "c": 12.375}, "sites": [["Cs", "4c", 0, 0, 0], ["Cs", "8h", 0.0807, 0.5807, 0], ["Cs", "8h", 0.3369, 0.8369, 0], ["Cs", "16j", 0.2755, 0, 0.25], ["Ga", "4b", 0, 0.5, 0.25], ["O", "16l", 0.0691, 0.5691, 0.34]], "relaxed_in": "r²SCAN+rVV10", "starting_structure": "a calculated one from the Open Quantum Materials Database"}, "ground_state": {"method": "r²SCAN+rVV10", "program": "dft", "energy_above_hull_meV_per_atom": 0, "band_gap_eV": 0.05, "magnetic_order": "antiferromagnetic"}, "notes_on_the_results": {"notes": ["The remaining notes are on the crystal's structure and ground state.", "Each spin is spread over several atoms or lies between them. The spin density's absolute value adds up to 1.85 μB per formula unit, and the moments within atomic spheres, without their signs, to 0.02. The state that counts as parallel spins has a net moment of 0.89 μB per formula unit, though part of that state's own spin density is opposed, so that its absolute value adds up to 1.36. DFT often gives a metal weak moments that the real one lacks, so this one's may not be real."]}, "run_times": {"this_property": ["HSE06 single point with band energies, 3 runs (28 atoms, 2×2×2 k-mesh, spin-polarised): from 17 min (bands at 1 k-point) to 37 min (bands at 4 k-points) on 32 vCPUs (Intel Xeon), summing to 76 min."]}}